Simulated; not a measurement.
{"formula": "Fe2(SeO3)3", "space_group": "P6_3/m", "property": "relaxed structure and ground state", "method": {"name": "rVV10", "program": "VASP 6.6.1", "in_general": "The crystal is relaxed with density functional theory in VASP, a plane-wave PAW code, using rVV10, a nonlocal van der Waals functional, with spin. DFT starts from a learned potential's guess (PET-MAD or PET-OMat) where that lies near the starting structure, and from the starting structure too where the guess goes far. A few collinear magnetic orders are tried wherever a moment survives, and the relaxation keeps the starting symmetry unless such an order lowers it. All this is at 0 K, for perfectly ordered crystals, without zero-point energy, spin–orbit coupling or a Hubbard U. VASP gives the energies, forces and stresses, and our own optimiser moves the atoms and the cell, with the stress corrected for the finite cutoff.", "caveats": ["This functional's exchange is a GGA's, which makes a magnetic insulator's gap far too narrow, or closes it. In our test rev-vdW-DF2 gave NiCl₂ 1.0 eV, where HSE06 gave 4.2."]}, "notes": ["This functional's exchange is a GGA's, which makes a magnetic insulator's gap far too narrow, or closes it. In our test rev-vdW-DF2 gave NiCl₂ 1.0 eV, where HSE06 gave 4.2."], "caution": "Some of these results are doubtful; see the notes after them.", "values": {"volume_Å3_per_atom": 14.37, "density_g_per_cm3": 4.07, "formation_energy_eV_per_atom": -1.001, "band_gap_eV": 1.01, "least_direct_gap_eV": 1.03, "magnetic_order": "antiferromagnetic", "net_spin_moment_μB_per_formula_unit": 0.0, "largest_atomic_spin_moment_μB": 3.61}, "structure": {"cell": {"a": 7.898, "c": 7.45}, "sites": [["Fe", "4f", "1/3", "2/3", 0.045], ["Se", "6h", 0.2998, 0.0338, 0.25], ["O", "6h", 0.115, 0.5235, 0.25], ["O", "12i", 0.1896, 0.7767, 0.5693]], "relaxed_in": "rVV10", "starting_structure": "a measured one from the Crystallography Open Database", "before_relaxation": {"space_group": "P6_3/m", "cell": {"a": 7.872, "c": 7.326}, "sites": [["Fe", "4f", "1/3", "2/3", 0.0461], ["Se", "6h", 0.3037, 0.0338, 0.25], ["O", "6h", 0.1197, 0.5204, 0.25], ["O", "12i", 0.1794, 0.7627, 0.5707]]}}, "measured": ["Measured at an unlisted temperature: a = 7.872 Å and c = 7.326 Å (Kovrugin et al., The Journal of Physical Chemistry C, 2016; COD 1542288). The relaxed volume is 2.4% larger. In the measured cell, the relaxed fractional coordinates put every atom within 0.10 Å of its measured place."], "notes_on_the_results": {"notes": ["Relaxed Fe₂(SeO₃)₃: space group P6_3/m, 28 atoms in the primitive cell, 14.37 Å³ per atom, 4.07 g/cm³", "Neighbours: Fe has 6 O (3 at 1.94 and 3 at 2.15 Å) [FeO₆ octahedron, uneven bonds, angles 75 to 102°]. Se has 3 O (2 at 1.74 and 1 at 1.77 Å) [SeO₃ trigonal pyramid]. O1 has 1 Se at 1.77 Å and 2 Fe at 2.15 Å. O2 has 1 Se at 1.74 Å and 1 Fe at 1.94 Å (Se–O–Fe 140°). The shortest Fe–Fe distance is 3.05 Å.", "Formation energy: −1.001 eV per atom, from ferromagnetic bcc Fe (space group Im-3m), trigonal Se (space group P3_121) and O₂ molecules.", "Magnetism: undecided, since the states that were compared may fill their orbitals differently. The results here are for the one that ends lowest, which is antiferromagnetic, with no net moment. Spins are opposed in all of the Fe–Fe pairs at 3.05 Å and in all at 4.40 Å. The spins form alternating (111) layers, 1.7 Å apart. The moments within atomic spheres, whose radii are about 0.4 of each atom's shortest bond and so grow with it, are Fe ±3.61, O2 ±0.10 μB.", "This is the lowest state found from 21 collinear starts. On one structure close to the final one, rougher runs with fewer k-points give the states these energies in meV per Fe, by the share of Fe–Fe pairs that are opposed: this order (all at 3.05 Å and none at 4.61 Å), −81; all at 3.05 Å and 1/3 at 4.61 Å, −75; all at 3.05 Å and all at 4.61 Å, −65; none at 3.05 Å and all at 4.61 Å, −49; parallel, 0. With each relaxed and with the full k-points, this state lies 83 meV per Fe below parallel spins.", "The starting symmetry leaves electrons in a partly filled degenerate level, which this order's lower symmetry splits. Parallel spins weren't found with it split alike, so the difference between the two isn't a coupling of spins alone, and isn't counted as one.", "Band gap (rVV10): 1.01 eV, indirect, from a point near k = (0.33, 0.33, 0.11) to Γ. The least direct gap is 1.03 eV, at a point near k = (0.33, 0.33, 0.23). Here k is in the reciprocal axes of the conventional cell."]}, "run_times": {"this_calculation": ["The learned potential PET-OMat, first guess at the structure, which DFT may not use (28 atoms): 10 s on 4 vCPUs (AMD EPYC).", "VASP, rVV10 single point, 27 runs: from 63 s (28 atoms, 4×4×4 k-mesh, light settings) to 34 min (56 atoms, 36 k-points, spin-polarised) on 32 vCPUs, summing to 3.9 h.", "The learned potential PET-OMat, finite-difference Hessian to precondition DFT's relaxation, 7 runs: from 10 s (28 atoms) to 24 s (56 atoms) on 4 vCPUs, summing to 1.7 min.", "VASP, rVV10 relaxation, 7 runs (spin-polarised): from 7.7 min (28 atoms, 3×3×3 k-mesh, 3 steps) to 2.6 h (56 atoms, 36 k-points, 6 steps) on 32 vCPUs (AMD EPYC), summing to 4.4 h.", "VASP, rVV10 single point with band energies (28 atoms, 4×4×4 k-mesh, bands at 82 k-points, spin-polarised): 27 min on 32 vCPUs (Intel Xeon).", "Together these used 281 vCPU-hours."]}}